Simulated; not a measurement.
{"guest": "Pt", "face": "NiSi(111)", "about": "Pt in place of Si, from the face inwards. That bears on whether it gathers at the face of a growing film of NiSi, or is buried in it. The face was cut from the crystal with a = 5.16, b = 3.36, c = 5.60 Å, with Ni and Si outermost.", "method": "Plane-wave PAW DFT in VASP 6.6.1, with its usual datasets at 450 eV. rev-vdW-DF2 made the structures, from the proposals of the learned potential PET-MAD. RPBE, BEEF-vdW and r²SCAN+rVV10 are single points on those, with all lengths scaled to each one's own lattice. The face is an ideal one, in a small cell with no other defect, and energies are electronic unless they say otherwise. The slab is Ni36Si40, 10.7 Å thick with its lowest 26 atoms held, in a cell of 0.77 nm² by 24.3 Å. Its k-mesh is 2×3 shifted for structures and 4×5 shifted for energies, which are extrapolated from a Gaussian smearing of 0.2 eV, and have a dipole correction. The slab's runs have no spin, and each state was tested for a magnet from one start in rev-vdW-DF2. As the clean slab relaxed, an atom moved by 0.33 Å from the ideal cut. Against rev-vdW-DF2's, lengths are +1.0% in RPBE, +0.5% in BEEF-vdW, -0.8% in r²SCAN+rVV10. The guest is counted from solid Pt, and the atom that it replaces from solid Si, which needn't be in equilibrium with this compound.", "search": "One Si atom was replaced in each of 4 of its planes. At each site, PET-MAD relaxed 32 starts up to 1.5 Å off the site, and DFT the lowest one or two that stayed within 2.4 Å of it and left the other atoms on theirs. Any structure in which whole planes of the film had slid was set aside, even if lower, since these values are for the unfaulted film. The guest may be lower between the atoms, on top of the face, or where a neighbour has filled the site, none of which is sought here, and nor is any barrier.", "known_errors": ["Our check against measurements, mostly quoted ones, had only lone atoms in pure metals, with no halogen and only two on a lattice site. It added the interstitials' zero-point energies. For the deepest H's energy against the enthalpy of solution in the bulk, in 14 cases (H), rev-vdW-DF2 was off by a mean 0.11 eV (24% of their mean size), and by 21% in the changes between them, which met our mark. The first figure is 42% in RPBE, 52% in BEEF-vdW and 23% in r²SCAN+rVV10. For the face's state against the deepest, beside the enthalpy of segregation, in 15 cases (C, S, Si and H), rev-vdW-DF2 was off by a mean 0.29 eV (23% of their mean size), and by 56% in the changes between them, which missed our mark. The first figure is 25% in RPBE, 25% in BEEF-vdW and 30% in r²SCAN+rVV10. Those on a lattice site were off by 0.70 eV (50%) and 0.75 eV (79%), against measurements that we had marked beforehand as weak.", "In random samples, the differences between a case's states and tops moved by a mean 0.01 eV (1% of their mean size) and at most 0.10 eV, in 174 cases, with two more k-points each way in rev-vdW-DF2. Lone atoms' formation energies then moved by a mean 0.01 eV (1% of their mean size) and at most 0.14 eV, in 171 cases. The Bader charges' grid wasn't tested.", "Our DFT code, a second code with its own datasets, differed on the energies between states and tops by a mean 0.02 eV (1% of their mean size) and at most 0.14 eV, in 122 cases, and in r²SCAN+rVV10 by a mean 0.02 eV (1% of their mean size) and at most 0.15 eV, in 122 cases. It didn't repeat the formation energies.", "On lattice sites, a larger slab moved those differences in rev-vdW-DF2 by a mean 0.11 eV (13% of their mean size) and at most 0.53 eV, in 18 cases, and the formation energies by a mean 0.09 eV (5% of their mean size) and at most 0.59 eV, in 20 cases.", "Between the atoms, a larger slab moved those differences in rev-vdW-DF2 by a mean 0.08 eV (4% of their mean size) and at most 0.37 eV, in 9 cases, and the formation energies by a mean 0.05 eV (4% of their mean size) and at most 0.20 eV, in 9 cases.", "With three times the starts, on the same potential, 1 of 119 states and 1 of 15 tops were new or over 0.05 eV lower."], "sites": [{"site_under_the_outermost_atoms_Å": 0.0, "the_guest_lies": "beside or over the vacancy, rather than in it", "formation_energy_eV": {"rev-vdW-DF2": 0.69, "RPBE": 0.37, "BEEF-vdW": 0.35, "r²SCAN+rVV10": 0.69, "range": "0.34 eV, 65% of their mean size", "signs": "agree"}, "energy_over_that_at_4.9_Å_eV": {"rev-vdW-DF2": -0.7, "RPBE": -0.86, "BEEF-vdW": -0.87, "r²SCAN+rVV10": -0.8, "range": "0.17 eV, 21% of their mean size", "signs": "agree"}, "in_rev-vdW-DF2": {"move_off_the_site_Å": 0.83, "height_over_the_clean_face's_outermost_atoms_Å": -0.51, "nearest_neighbours_Å": {"Si": [2.34, 2.44, 2.58, 2.63], "Ni": [2.55, 2.6, 2.62, 2.65]}, "bader_charge_e": -0.98, "largest_move_of_a_film_atom_Å": 1.48, "it_and_its_neighbours_Å": "Pt 0.00 0.00 -0.51; Si -0.85 -2.17 -0.31; Si -1.68 1.75 -0.26; Ni -0.02 2.15 -1.88; Si -1.56 0.46 -2.51; Ni 1.40 -2.19 -0.30; Ni 2.29 0.92 -1.39; Si 1.39 -0.92 -2.55; Ni -2.61 -0.46 -0.66"}}, {"site_under_the_outermost_atoms_Å": 0.3, "the_guest_lies": "in the site", "formation_energy_eV": {"rev-vdW-DF2": 0.68, "RPBE": 0.4, "BEEF-vdW": 0.38, "r²SCAN+rVV10": 0.6, "range": "0.30 eV, 58% of their mean size", "signs": "agree"}, "energy_over_that_at_4.9_Å_eV": {"rev-vdW-DF2": -0.72, "RPBE": -0.84, "BEEF-vdW": -0.84, "r²SCAN+rVV10": -0.89, "range": "0.17 eV, 21% of their mean size", "signs": "agree"}, "in_rev-vdW-DF2": {"move_off_the_site_Å": 0.8, "height_over_the_clean_face's_outermost_atoms_Å": -0.08, "nearest_neighbours_Å": {"Si": [2.45, 2.54, 2.98], "Ni": [2.5, 2.54, 2.79, 2.95, 2.96]}, "bader_charge_e": -0.68, "largest_move_of_a_film_atom_Å": 0.33, "it_and_its_neighbours_Å": "Pt 0.00 0.00 -0.08; Si -2.44 -0.05 -0.33; Ni -1.14 -1.21 -1.95; Ni 2.06 1.47 -0.23; Si -0.57 -2.47 0.00; Ni -0.09 1.20 -2.60; Ni 1.29 -2.32 -1.38; Ni -0.12 2.95 -0.40; Si 2.84 -0.76 -0.58"}}, {"site_under_the_outermost_atoms_Å": 2.5, "the_guest_lies": "in the site", "formation_energy_eV": {"rev-vdW-DF2": 1.1, "RPBE": 0.86, "BEEF-vdW": 0.89, "r²SCAN+rVV10": 1.12, "range": "0.26 eV, 26% of their mean size", "signs": "agree"}, "energy_over_that_at_4.9_Å_eV": {"rev-vdW-DF2": -0.3, "RPBE": -0.38, "BEEF-vdW": -0.33, "r²SCAN+rVV10": -0.37, "range": "0.08 eV, 23% of their mean size", "signs": "agree"}, "in_rev-vdW-DF2": {"move_off_the_site_Å": 0.31, "height_over_the_clean_face's_outermost_atoms_Å": -2.17, "nearest_neighbours_Å": {"Ni": [2.54, 2.58, 2.6, 2.61, 2.63, 2.65], "Si": [2.57, 2.61, 2.62, 2.64, 3.04]}, "bader_charge_e": -0.75, "largest_move_of_a_film_atom_Å": 0.79, "it_and_its_neighbours_Å": "Pt 0.00 0.00 -2.17; Ni 1.78 0.08 -3.98; Si 1.70 -0.01 -0.24; Ni -2.54 0.01 -2.66; Ni 1.79 1.79 -1.60; Ni -0.57 -0.08 0.38; Si -1.43 -1.99 -3.07; Si 0.40 -2.04 -0.58; Ni -0.58 1.41 -4.32; Si -0.21 2.01 -0.46; Ni 0.82 -2.39 -2.97; Si 0.33 2.95 -2.86"}}, {"site_under_the_outermost_atoms_Å": 4.9, "the_guest_lies": "in the site", "formation_energy_eV": {"rev-vdW-DF2": 1.4, "RPBE": 1.23, "BEEF-vdW": 1.22, "r²SCAN+rVV10": 1.49, "range": "0.27 eV, 20% of their mean size", "signs": "agree"}, "in_rev-vdW-DF2": {"move_off_the_site_Å": 0.26, "height_over_the_clean_face's_outermost_atoms_Å": -4.71, "nearest_neighbours_Å": {"Si": [2.45, 2.56], "Ni": [2.54, 2.54, 2.56, 2.58, 2.61, 2.62]}, "bader_charge_e": -0.72, "largest_move_of_a_film_atom_Å": 0.48, "it_and_its_neighbours_Å": "Pt 0.00 0.00 -4.71; Si 0.61 -1.84 -3.21; Ni -0.15 0.25 -2.19; Ni -2.49 0.09 -5.20; Si -1.38 -1.93 -5.66; Ni 1.82 1.71 -4.13; Ni 1.85 0.12 -6.50; Ni -0.51 1.48 -6.80; Ni 0.89 -2.33 -5.51"}}], "doubts": ["Some of these results are doubtful; see the notes after them."], "notes_on_the_results": {"doubts": ["The state at 0.0 Å has one of the film's atoms 1.5 Å off its site, so its energy includes that rearrangement.", "The state at 0.0 Å isn't the lowest that was found. A structure with one of the film's atoms moved by over 1.5 Å lies 0.23 eV lower, in rev-vdW-DF2 on the structures' mesh, and such structures weren't sought for themselves."]}, "run_times": ["rev-vdW-DF2 single points on a crystal at several volumes in VASP, 3 runs (1 to 8 atoms): 353 to 1,259 s each on 16 vCPUs (AMD EPYC, Intel Xeon).", "RPBE single points on a crystal at several volumes in VASP, 3 runs (1 to 8 atoms): 21 to 200 s each on 16 vCPUs (AMD EPYC).", "BEEF-vdW single points on a crystal at several volumes in VASP, 3 runs (1 to 8 atoms): 395 to 592 s each on 16 vCPUs (AMD EPYC).", "r²SCAN+rVV10 single points on a crystal at several volumes in VASP, 3 runs (1 to 8 atoms): 132 to 719 s each on 16 vCPUs (AMD EPYC).", "a search with the learned potential PET-MAD, 5 runs (76 atoms): 60 to 183 s each on 16 vCPUs (AMD EPYC).", "rev-vdW-DF2 relaxation of a slab in VASP, with the learned potential PET-MAD choosing the steps, 9 runs (76 atoms): 469 to 1,491 s each on 16 vCPUs (AMD EPYC, Intel Xeon).", "rev-vdW-DF2 single point on a slab in VASP, with Bader's charges by critic2, 6 runs (76 atoms): 557 to 968 s each on 16 vCPUs (AMD EPYC, Intel Xeon).", "RPBE, BEEF-vdW and r²SCAN+rVV10 single points on a slab in VASP, 5 runs (76 atoms): 2,690 to 5,466 s each on 16 vCPUs (AMD EPYC, Intel Xeon).", "rev-vdW-DF2 test for spin in VASP, 5 runs (76 atoms): 2,012 to 8,258 s each on 16 vCPUs (AMD EPYC)."]}